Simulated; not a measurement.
{"property": "capture of carriers at a defect's level", "host": "4H-SiC", "formula": "SiC", "space_group": "P6_3mc", "defect": "Si on a site of C next to vanadium (V, which isn't a vacancy) on a site of Si", "symbol": "Si_C–V_Si", "level": "(0/-1)", "lies_on": "the quasi-cubic site of C and the quasi-cubic site of Si", "series": ["Capture at the levels of Si_C–V_Si in 4H-SiC", "Capture at the (0/-1) level of Si_C in 4H-SiC, alone and with a neighbouring defect", "Capture at the (0/-1) level of V_Si in 4H-SiC, alone and with a neighbouring defect"], "method": "Every value is calculated by DFT, and not measured, in our plane-wave PAW DFT code. Each is under its method's name: the screened hybrid HSE06; DD-r²SCAN, which is r²SCAN with a share of 1/ε∞ = 0.151 of unscreened exact exchange; the middle-range hybrid HISS; or plain r²SCAN, whose gap is too narrow. The cell has 160 sites, on r²SCAN's lattice, with a shifted 2×2×2 k-mesh and smooth cutoffs centred on 390 eV (HSE06, DD-r²SCAN, HISS and r²SCAN). Each charge's start came from a search of many sites, shapes and spins in r²SCAN and HSE06, on an earlier build. HSE06 relaxed those starts. To find two states that a downhill path joins, one charge's structure is then given the other charge and relaxed. Each method relaxed both states at those spins, and followed each along the line through the minima, with closed shells kept unpolarised. Lower electronic states were searched for at both minima's structures, and not at the other points. The points take a looser SCF tolerance than the default, which moved a test's energy by under 0.2 meV. Where the carrier leaves its orbital on the defect, the difference of the two curves is extended as a straight line. Levels have Kumagai and Oba's correction (Phys. Rev. B 89, 195205), and count from that method's own band edges. The ions beyond the cell are added, as a second vibration that a point charge displaces, to the relaxation energies, Huang–Rhys factors, light, barriers and cross-sections. Cross-sections follow Alkauskas, Yan and Van de Walle (Phys. Rev. B 90, 075202), on each method's anharmonic curves. All take HSE06's electron–phonon coupling with the bands within 26 meV of the edge, uncorrected for the cell's charge, and a point charge's Sommerfeld factor at HSE06's harmonic mean mass. That analysis is by our own code. There is no spin–orbit coupling, dispersion term, vibrational entropy or narrowing of the gap by vibrations.", "lab_check": {"result": "This kind missed most of the marks that were set before it was compared with measurements. Only its levels passed. The figures are HSE06's, mostly for Si, Ge and GaN, and no gate oxide or silicon nitride was checked.", "levels": "Passed in HSE06 and DD-r²SCAN, and missed in the other two. 55 of 57 were found, and missed by 0.13 eV on average (10% of the gap), and by up to 0.67. DD-r²SCAN's missed by 0.13, HISS's by 0.18 and r²SCAN's by 0.28. Differences within a host missed by 0.14 eV, which is 90% of their mean size, though those over 0.2 eV had the right sign in 93% of pairs. The only three in oxides (Ga₂O₃ and ZnO) were all about 0.4 eV too shallow (34 to 71% of their depth). HSE06's gaps of GaN and AlN are 8% too narrow, and the other hybrids' 5 to 16% too wide. Oxides' gaps may be further off.", "relaxation_energies": "Missed. 20 were too large by 0.17 eV on average (53% of the measured mean), as an offset and not a factor, and the other hybrids' were larger still. In GaN about 0.07 eV of that comes from how the measured ones are defined. Changes within a host were good to 28%, and those over 0.1 eV had the right sign in 96% of pairs. Ten phonon energies were 37% too low, largely as they leave out the ions beyond the cell.", "light": "Missed. All 16 energies were too low, by 0.45 eV on average (17%; DD-r²SCAN's missed by 12% and HISS's by 11%) and by up to 1.3 in ZnO, though changes over 0.2 eV within a host all had the right sign. Ten widths in GaN were within 11% on average, but their order was unreliable.", "cross_sections": "Missed badly. 30 of 44 got a value. The 16 that release under three times their relaxation energy were off by a median factor of 10, and by up to 10⁵. The other 14 were off by a median factor of about 6,000, and by up to 10¹⁰ or more, nearly all too low, as were all 7 at attractive centres.", "barriers": "Missed. The cross-sections' own had a value for only 11, which missed by 0.02 eV on average, or as much as their size. Of the 16 classical barriers on the curves, 8 were under 0.1 eV, and the rest were 0.12 to 2.3 eV. So a high barrier or a small cross-section here doesn't show that the real capture is slow."}, "known_error": "A random sample, of 69 levels of 25 defects, was repeated in HSE06 in a cell about twice as large, at one k-point. In gaps over 2 eV the levels moved by 0.3% of the gap on average, the relaxation energies by 1.5% of their mean and the barriers by 5% of theirs. In narrower gaps those were 1.3%, 7% and 27%, the last mostly in a few cases. Cross-sections typically moved under twofold, but at worst by over 10⁵ (in Ge). By the later, fuller set of those repeats, about one in nine distances between the minima, and one in seven Huang–Rhys factors, moved by 10% or more. Searching 26 crossings in all coordinates changed their barriers by about 20% of their mean, and lowered 5 by over 0.1 eV. In a small cell, VASP's HSE06 repeated 172 sums of the two relaxation energies to 0.3% of their mean in the wider gaps, and to 0.5% in the narrower. In one more it ended in another electronic state, and was 55% higher. A barrier that rests on an extended curve is rough. Searching 61 defects again, with three times the random moves, found a lower state at 7 of their 183 stable charges (4%).", "definitions": "Q is the mass-weighted distance along the straight line from the higher charge's minimum (x = 0) to the lower's (x = 1). A charge's relaxation energy is its energy at the other's structure above its own minimum. Its phonon energy is from the cell's curvature along Q about that minimum, and its Huang–Rhys factor counts the phonons in its relaxation. A barrier on the curves is the least classical energy at which the two states meet, with the carrier at its band's edge. Tunnelling or a crossing off the line can make a real activation energy far lower, and a repulsive centre's field adds to it. Marcus's is (released − λ)²/4λ, for the mean relaxation energy λ, where the two are within twofold. A capture is inverted if it releases more than the final charge's relaxation energy. Light's energies are vertical ones, between the level and that band's edge. They're given where they lie in the gap and both charges keep the carrier on the defect, and don't show that it glows. A width is at half height, for a Gaussian. It takes one vibration along the line for all those in the cell, and so is narrower than they would give wherever soft and stiff ones both take part. A cross-section is for direct capture by many phonons alone, into one final structure, and is the coefficient over √(3kT/m), with the density-of-states mass. It leaves out capture through excited or hydrogen-like states, other vibrations, Auger capture and light, so a real one can be far larger. The carrier is taken to be in its band, though many oxides trap holes by themselves. A host's atom between the sites, with an empty site beside it, has sometimes just swung aside by about 1 Å, with its bonds whole. A small v is a vacancy.", "band_gap_eV": {"HSE06": 3.14, "DD-r²SCAN": 3.5, "HISS": 3.68, "r²SCAN": 2.61}, "level_above_valence_band_eV": {"HSE06": 2.2, "DD-r²SCAN": 2.31, "HISS": 2.34, "r²SCAN": 1.91}, "distance_between_the_minima_u½Å": {"HSE06": 0.66, "DD-r²SCAN": 0.66, "HISS": 0.68, "r²SCAN": 0.63}, "longest_move_of_an_atom_Å": {"HSE06": 0.07, "DD-r²SCAN": 0.07, "HISS": 0.07, "r²SCAN": 0.06}, "part_of_each_relaxation_energy_from_ions_beyond_the_cell_eV": 0.09, "states": [{"charge": 0, "net_spin_μB": 1, "structure_in_HSE06": "One Si lies on a 4-fold site of C, with 3 Si at 2.18 to 2.19 Å and 1 V at 2.28 Å. One V lies 0.68 Å from a 4-fold site of Si, with 4 C at 1.90 to 2.40 Å and 2 Si at 2.28 to 2.61 Å. Those two atoms are 2.28 Å apart.", "relaxation_energy_eV": {"HSE06": 0.34, "DD-r²SCAN": 0.34, "HISS": 0.38, "r²SCAN": 0.3}, "phonon_energy_meV": {"HSE06": 70, "DD-r²SCAN": 71, "HISS": 73, "r²SCAN": 68}, "Huang_Rhys_factor": {"HSE06": 4.3, "DD-r²SCAN": 4.3, "HISS": 4.7, "r²SCAN": 3.8}}, {"charge": -1, "net_spin_μB": 2, "structure_in_HSE06": "One Si lies on a 4-fold site of C, with 3 Si at 2.18 Å and 1 V at 2.28 Å. One V lies 0.67 Å from a 4-fold site of Si, with 4 C at 2.00 to 2.42 Å and 3 Si at 2.28 to 2.65 Å. Those two atoms are 2.28 Å apart.", "relaxation_energy_eV": {"HSE06": 0.36, "DD-r²SCAN": 0.36, "HISS": 0.4, "r²SCAN": 0.31}, "phonon_energy_meV": {"HSE06": 71, "DD-r²SCAN": 71, "HISS": 74, "r²SCAN": 69}, "Huang_Rhys_factor": {"HSE06": 4.5, "DD-r²SCAN": 4.5, "HISS": 4.9, "r²SCAN": 4.0}}], "electron_capture": {"reaction": "Si_C–V_Si(0) + e⁻ → Si_C–V_Si(-1)", "centre": "neutral", "energy_released_eV": {"HSE06": 0.94, "DD-r²SCAN": 1.19, "HISS": 1.34, "r²SCAN": 0.69}, "Marcus's_barrier_eV": {"HSE06": 0.25, "DD-r²SCAN": 0.51, "HISS": 0.58, "r²SCAN": 0.12}, "emitted_light_eV": {"HSE06": 0.59, "DD-r²SCAN": 0.83, "HISS": 0.94, "r²SCAN": 0.38}, "its_width_at_0_K_eV": {"HSE06": 0.41, "DD-r²SCAN": 0.41, "HISS": 0.44}, "absorbed_light_that_frees_the_carrier_eV": {"HSE06": 1.28, "DD-r²SCAN": 1.53, "HISS": 1.72, "r²SCAN": 0.99}, "doubts_on_the_cross_section": "The coupling is that of one of several orbitals of nearly the same energy, so the carrier's own may differ.", "direct_multiphonon_cross_section_at_300_K_cm²": {"HSE06": 1.5e-17, "DD-r²SCAN": 9.8e-19, "HISS": 4.8e-19, "r²SCAN": 6.9e-17}, "its_range_among_the_hybrids_in_decades": 1.5, "in_HSE06": {"coupling_eV_per_u½Å": 0.02, "coupling_taken_at": "Si_C–V_Si(-1)", "Sommerfeld_factor_at_300_K": 1.0, "coefficient_at_300_K_cm³_per_s": 3e-10, "cross_section_cm²": {"150 K": 1.8e-17, "450 K": 1.7e-17}, "its_activation_energy_near_300_K_eV": 0.0}}, "hole_capture": {"reaction": "Si_C–V_Si(-1) + h⁺ → Si_C–V_Si(0)", "centre": "attractive", "energy_released_eV": {"HSE06": 2.2, "DD-r²SCAN": 2.31, "HISS": 2.34, "r²SCAN": 1.91}, "barrier_rests_on_an_extended_curve_in": "HSE06, DD-r²SCAN, HISS and r²SCAN", "barrier_on_the_curves_eV": {"HSE06": "over 2.5", "DD-r²SCAN": "over 2.5", "HISS": "over 2.5"}, "Marcus's_barrier_eV": {"HSE06": 2.46, "DD-r²SCAN": "over 2.5", "HISS": 2.45, "r²SCAN": 2.12}, "emitted_light_eV": {"HSE06": 1.86, "DD-r²SCAN": 1.97, "HISS": 1.96, "r²SCAN": 1.62}, "its_width_at_0_K_eV": {"HSE06": 0.39, "DD-r²SCAN": 0.39, "HISS": 0.41, "r²SCAN": 0.37}, "absorbed_light_that_frees_the_carrier_eV": {"HSE06": 2.56, "DD-r²SCAN": 2.67, "HISS": 2.74, "r²SCAN": 2.23}, "doubts_on_the_cross_section": "In HSE06 the capture releases over three times its relaxation energy, where one vibration gives far too little, and other routes usually take over. An attractive centre often captures much faster through its hydrogen-like states.", "direct_multiphonon_cross_section_at_300_K_cm²": {"HSE06": "under 1e-24", "DD-r²SCAN": "under 1e-24", "HISS": "under 1e-24", "r²SCAN": 2e-23}, "in_HSE06": {"coupling_eV_per_u½Å": 0.025, "coupling_taken_at": "Si_C–V_Si(0)", "Sommerfeld_factor_at_300_K": 13.0}}, "agreement_between_methods": {"the_level_lies": {"in the gap's upper half": "HSE06, DD-r²SCAN, HISS and r²SCAN"}, "the_lower_barrier_on_the_curves_is": {"the electron's": "HSE06, DD-r²SCAN, HISS and r²SCAN"}, "the_electron's_capture_is": {"inverted": "HSE06, DD-r²SCAN, HISS and r²SCAN"}, "the_hole's_capture_is": {"inverted": "HSE06, DD-r²SCAN, HISS and r²SCAN"}, "range_of_λ_among_the_hybrids_as_percent_of_its_mean": 11}, "atoms_in_HSE06": {"orbital_that_takes_the_carrier": "By Löwdin's projections at x = 0.5 and one k-point, which can make like atoms differ, it has 76% on V1 (mostly d), and 1% on the half of the atoms that is furthest from the defect.", "bonds_and_near_distances_that_change_most_Å_from_0_to_-1": ["C1–V1 1.903 → 2.005", "Si5–C1 1.901 → 1.833", "Si5–V1 2.613 → 2.645", "C1–Si7 1.864 → 1.835", "C1–Si6 1.864 → 1.835", "C2–V1 1.972 → 2.000"], "columns": "atom | place at x = 0, in Å from the defect's middle | move to x = 1, in Å | moments at x = 0 and 1, in μB", "nearest_atoms": ["Si1 | -0.02 -0.01 1.14 | -0.01 -0.01 0.00 | 0.01 0.03", "V1 | 0.02 0.01 -1.14 | -0.05 -0.03 0.01 | 0.88 1.59", "C1 | 1.67 0.96 -1.14 | 0.04 0.02 -0.05 | -0.02 0.02", "C2 | -0.04 -1.96 -1.16 | 0.00 -0.06 -0.02 | 0.01 0.02", "C3 | -1.72 0.95 -1.16 | -0.05 0.03 -0.02 | 0.01 0.02", "Si2 | -0.03 1.95 2.10 | 0.00 -0.01 0.00 | 0.01 0.01", "Si3 | 1.68 -1.00 2.10 | -0.01 0.01 0.00 | 0.01 0.01", "Si4 | -1.74 -1.00 2.08 | 0.01 0.01 0.01 | 0.00 0.01", "C4 | -0.04 -0.02 -3.54 | 0.01 0.01 -0.01 | 0.02 0.04", "Si5 | 1.58 0.91 -3.03 | 0.01 0.01 0.02 | 0.01 0.04", "Si6 | 1.53 2.69 -0.45 | 0.01 -0.03 -0.01 | 0.00 0.01", "Si7 | 3.10 -0.02 -0.45 | -0.02 0.02 -0.01 | 0.00 0.01"]}, "curves_in_HSE06": {"columns": "x | Q in u½Å | the cell's energy in eV above its own minimum, of Si_C–V_Si(0) | of Si_C–V_Si(-1). Brackets mark a point that the curve leaves out, as one charge's electrons are changing their state there or before it, and a dash one that wasn't obtained.", "points": ["-2.99 | -1.99 | 2.616 | (3.933)", "-2.23 | -1.49 | 1.414 | (2.908)", "-1.49 | -0.99 | 0.612 | 1.719", "-0.74 | -0.49 | 0.146 | 0.824", "0.00 | 0.00 | 0.000 | 0.268", "0.25 | 0.17 | 0.016 | 0.150", "0.50 | 0.33 | 0.064 | 0.066", "0.75 | 0.50 | 0.142 | 0.016", "1.00 | 0.66 | 0.250 | 0.000", "1.73 | 1.15 | 0.732 | 0.137", "2.52 | 1.68 | (1.343) | 0.596", "3.34 | 2.22 | – | 1.397", "4.21 | 2.80 | – | 2.599"]}, "host_crystal": {"primitive_cell_Å": ["3.0779 0.0000 0.0000", "-1.5390 2.6655 0.0000", "0.0000 0.0000 10.0772"], "supercell_matrix": [[0, 4, 0], [2, -1, -1], [-5, -2, 0]], "nearest_image_Å": 12.3, "means_over_directions_in_r²SCAN": {"optical_permittivity": 6.64, "static_permittivity": 10.0, "mean_longitudinal_optical_phonon_meV": 121}, "masses_of_one_band_and_valley_in_HSE06": {"electron": {"density_of_states": 0.35, "harmonic_mean": 0.34}, "hole": {"density_of_states": 1.6, "harmonic_mean": 0.68}}}, "run_times": ["HSE06 relaxation and search for lower electronic states in our DFT code, 3 runs (160 atoms): 27 to 32 s each on one H100.", "HSE06 in our DFT code: both charges' relaxations, the points of both curves, and the searches for lower electronic states (160 atoms): 221 s on one H100.", "HSE06 relaxation of the perfect supercell, and band edges in the primitive cell, in our DFT code (160 atoms): 12 s on one H200.", "HSE06 electron–phonon couplings with the band edges in our DFT code (160 atoms): 155 s on one H100.", "DD-r²SCAN in our DFT code: both charges' relaxations, the points of both curves, and the searches for lower electronic states (160 atoms): 282 s on one H100.", "DD-r²SCAN relaxation of the perfect supercell, and band edges in the primitive cell, in our DFT code (160 atoms): 15 s on one H100.", "HISS in our DFT code: both charges' relaxations, the points of both curves, and the searches for lower electronic states (160 atoms): 314 s on one H100.", "HISS relaxation of the perfect supercell, and band edges in the primitive cell, in our DFT code (160 atoms): 33 s on one H200.", "r²SCAN in our DFT code: both charges' relaxations, the points of both curves, and the searches for lower electronic states (160 atoms): 1,515 s on 32 vCPUs (AMD EPYC 9755).", "r²SCAN relaxation of the perfect supercell, and band edges in the primitive cell, in our DFT code (160 atoms): 17 s on 32 vCPUs (AMD EPYC)."]}